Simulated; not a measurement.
{"formula": "GaSb3(PO4)6", "space_group": "R3", "property": "large polarons", "method": {"name": "r²SCAN, by Fröhlich's model and Feynman's solution of it, from the band masses, the Born charges and the vibrations at Γ", "program": "dft", "known_error": "In our tests on six simple semiconductors and halides, the electrons' coupling lay within 20% of the value that follows from measurements in five (listed by Devreese, arXiv:cond-mat/0004497) and was half of it in CuCl (whose measured phonon we took from memory), and holes, edges of d or f bands and compounds of Pb, Bi or Po weren't tested."}, "notes": ["Spin–orbit coupling is left out. Where an edge is made of the levels of Sb, other than s levels, it can change that carrier's mass severalfold, and the other values change with the mass.", "Masses are in electron masses, at the polar phonons' energy from each band edge, and α is the Fröhlich coupling. The model leaves out short-range forces, which can trap a carrier whatever its α.", "Here k is in the reciprocal vectors of the cell that is given.", "The remaining notes are on the crystal's structure and ground state.", "The gap in r²SCAN is typically 20 to 30% too narrow, by our tests."], "values": {"electron_frohlich_coupling": 2.46, "electron_polaron_binding_meV": 190, "electron_polaron_mass_m_e": 1.2, "hole_frohlich_coupling": 8.27, "hole_polaron_binding_meV": null, "hole_polaron_mass_m_e": null, "mean_longitudinal_polar_phonon_meV": 75}, "structure": {"cell": {"a": 8.265, "c": 22.303}, "sites": [["Ga", "3a", 0, 0, 0.0005], ["Sb", "3a", 0, 0, 0.21], ["Sb", "3a", 0, 0, 0.5082], ["Sb", "3a", 0, 0, 0.7161], ["P", "9b", 0.0043, 0.7096, 0.6086], ["P", "9b", 0.0499, 0.3808, 0.7745], ["O", "9b", 0.007, 0.1975, 0.0504], ["O", "9b", 0.0347, 0.8322, 0.9491], ["O", "9b", 0.0833, 0.8608, 0.5587], ["O", "9b", 0.0885, 0.8651, 0.2596], ["O", "9b", 0.1468, 0.6846, 0.334], ["O", "9b", 0.1658, 0.467, 0.4371], ["O", "9b", 0.1926, 0.4424, 0.8269], ["O", "9b", 0.1952, 0.4452, 0.1244]], "relaxed_in": "r²SCAN", "starting_structure": "a guess, made by putting other elements into another crystal's structure, and relaxing or resizing it with learned potentials"}, "ground_state": {"method": "r²SCAN", "program": "dft", "energy_above_hull_meV_per_atom": 0, "magnetic_order": "none"}, "notes_on_the_results": {"notes": ["ε∞ is 2.79 and ε₀ is 6.45, and 1/ε∞ − 1/ε₀, as a mean over directions, is 0.204. The longitudinal polar modes that screen most lie between 32 and 156 meV. One mean stands for them only roughly.", "Electrons, at Γ: the conductivity mass is 0.75, and α uses ⟨√m⟩² = 0.73. Summed over the polar modes, α is 2.46, and with a mean phonon of 75 meV the length √(ħ/2mω) is 8.4 Å. The polaron is bound by 190 meV, and its mass is 1.2.", "Holes, at a point near k = (0, 0, 0.6): the conductivity mass is 9.2, and α uses ⟨√m⟩² = 8.2. Summed over the polar modes, α is 8.27, and with a mean phonon of 75 meV the length √(ħ/2mω) is 2.5 Å. The polaron is bound by 759 meV, and its mass is 400. By direction and band, the masses run from about 3.2 to 12 or more, so one mass stands for them only roughly. The polaron's binding and mass count as no value, since so strongly coupled a carrier may well trap itself and hop, which a large polaron's model doesn't describe. Many carriers would lie further from the edge than the band was followed, so the conductivity mass and the polaron's mass are rough.", "Each band within 0.12 eV of an edge is calculated out to 0.4 Å⁻¹ from it, and interpolated smoothly between the calculated directions. The conductivity mass is from the carriers' mean squared speed in those bands, by Boltzmann's weights. Their kT is set to two fifths of the phonons' energy, so that a parabolic band's current would be carried at that energy.", "For the coupling and the range of masses, a band is taken as a parabola in each direction, which understates α and the polaron's mass where it flattens further out. Where it doesn't reach the phonons' energy, the parabola is fitted where it comes nearest to that, and is rough. In the coupling, a split-off band counts by its Boltzmann factor at 300 K, or is left out if it's over 0.04 eV away and flat in some direction. A polaron's mass is the conductivity mass times the factor that Feynman's whole solution gives for the ellipsoid that best fits its band."]}, "run_times": {"this_property": ["r²SCAN DFPT Γ-point phonons, permittivity and Born charges with their ground state (34 atoms, 25 k-points, further k-points of its own for the field's response): 3.7 min on 16 vCPUs (Intel Xeon).", "r²SCAN single point with band energies, 3 runs (34 atoms, 25 k-points): from 15 s (bands at 15 k-points) to 52 s (bands at 133 k-points) on 16 vCPUs, summing to 1.8 min.", "Together these used 87 vCPU-minutes."]}}